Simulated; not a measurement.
{"formula": "Sr2YPdO6", "space_group": "Fm-3m", "property": "optical response and colour of a metal", "method": {"name": "r²SCAN", "program": "dft", "known_error": "In our tests on 21 metals, its reflectance near 633 nm missed the measured one by 4 percentage points in the median, but by 19 to 28 in copper, TiN and AuAl₂, and in an earlier test by 38 in VN."}, "notes": ["The spectrum is that of independent particles, without local fields or spin–orbit coupling. The free electrons' damping isn't calculated, but taken as 0.1 eV. The transitions between bands are smeared by 0.1 eV, and their lifetimes, which would smooth peaks and dips, are left out.", "A reflectance is a flat surface's at normal incidence, and the colour is that of its mirror reflection in daylight. They and ε are means over polarisations. The film is free-standing and has that mean ε, and the sunlight is AM1.5G. The sphere is far smaller than the wavelength, and a value for a range is a mean over photon energy.", "These are the figures of the magnetic order that is given, and can change much with that order. The plasma energy and colour can be far off if the moments are false.", "The lowest plasmon is taken as the first energy at which ε₁ rises through zero with an ε₂ under 2, or under 5 if that zero is sharp. The strongest peak of energy loss can lie far higher.", "The remaining notes are on the crystal's structure and ground state.", "Without a U, r²SCAN can turn an insulating oxide or halide with moments into a metal.", "r²SCAN can give a metal moments that are too large, or that the real one lacks, and can choose the wrong order."], "caution": "The crystal's structure or ground state is in some doubt; see the notes after the results.", "structure": {"cell": {"a": 8.211}, "sites": [["Sr", "8c", 0.25, 0.25, 0.25], ["Y", "4a", 0, 0, 0], ["Pd", "4b", 0.5, 0.5, 0.5], ["O", "24e", 0.2634, 0, 0]], "relaxed_in": "r²SCAN", "starting_structure": "a calculated one from the Alexandria database"}, "values": {"unscreened_plasma_energy_of_free_electrons_eV": 1.79, "lowest_plasmon_eV": 0.84, "interband_onset_eV": null, "width_of_clear_window_above_plasmon_eV": 0.45, "reflectance_percent": {"450 nm": 20, "550 nm": 15, "633 nm": 12, "650 nm": 12}, "permittivity_at_633_nm": {"ε1": 4.4, "ε2": 0.35}, "interband_ε2": {"0.5 eV": 1.1, "0.75 eV": 0.46, "1 eV": 0.64, "1.25 eV": 0.97, "1.5 eV": 0.83, "2 eV": 0.3, "3 eV": 1.2, "5 eV": 2.2}, "colour_CIELAB": {"L*": 45, "a*": 0, "b*": -11, "C*": 11}, "sunlight_absorbed_by_an_opaque_piece_percent": 82, "daylight_through_a_10_nm_film_percent": 93, "absorption_of_a_small_sphere_in_water_um2_per_um3": {"400 to 700 nm": 1.3, "700 to 1350 nm": 3.1}, "mean_interband_ε2_from_800_to_2500_nm": 0.74}, "ground_state": {"method": "r²SCAN", "program": "dft", "energy_above_hull_meV_per_atom": 89, "magnetic_order": "ferromagnetic"}, "notes_on_the_results": {"notes": ["With the transitions between bands, the lowest plasmon lies at 0.84 eV, where the mean ε₁ rises through zero and ε₂, with the free electrons' part, is 1.0.", "Up to 8 eV, the mean ε₂ of the transitions between bands has local peaks of 1.0 at 1.3 eV, 6.8 at 3.4 eV, 7.9 at 4.2 eV and 4.4 at 5.5 eV. It is already over 1 at 0.3 eV, the lowest energy that is looked at, so no onset is given. But it falls under 1 higher up. Counting only energies below 5 eV, it stays there longest from 1.37 eV, and that stretch ends at 2.95 eV. It stays under 1 from the plasmon up to 1.29 eV, which is a clear window of 0.45 eV.", "Between 0.5 and 5 eV, a small sphere of it in water absorbs with its most prominent peak at 0.67 eV, where its cross-section for each volume is 46 μm² per μm³ and ε is −3.4 + 1.5i. The sphere's plasmon needs ε₁ near −3.5 and a small ε₂.", "The remaining notes are on the crystal's structure and ground state.", "The Pd ions lie on a symmetry axis and, by a rough count from the net moment, may have their d level partly filled. Uniform strains that split it led to no clearly lower state, but no run started from a Jahn–Teller distortion that alternates from ion to ion. So r²SCAN could have missed a gap that needs such a distortion, or an order of the orbitals or charges."]}, "run_times": {"this_property": ["r²SCAN single point with independent-particle optics (10 atoms, 9×9×9 k-mesh, 107 bands, k·p interpolation between the k-points, spin-polarised): 75 s on 4 vCPUs (Intel Xeon)."]}}